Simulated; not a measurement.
{"formula": "TaMoC", "space_group": "P4/nmm", "property": "electron–phonon coupling and superconductivity", "method": {"name": "Harmonic phonons and their coupling to the electrons by linear response in PBEsol, with spin–orbit coupling, and then the isotropic Eliashberg equations, with an assumed μ* of 0.13, the conventional value (arXiv:cond-mat/9604124), which we take at the phonons' root mean square energy", "program": "dft", "known_error": "In our tests on 11 heavy superconductors it gave 0.4 to 3.4 times the measured transition temperatures, and typically 0.8 times."}, "notes": ["The mesh of phonons stands for a supercell 12 Å wide. The electrons' smearing of 0.4 eV, with which the phonons were calculated, can hide a weak charge-density wave. For the sums over the Fermi surface, the phonons and their coupling were interpolated onto a much denser mesh.", "Our own script gets the gap at 0 K, which is Δ and not 2Δ, from the isotropic transition by Mitrović's fit, the coherence length from that gap, and the penetration depth from λ and the plasma energy, as means over directions for a crystal without defects.", "It's in PBEsol since we don't run r²SCAN's linear response with spin–orbit coupling."], "caution": "Some of these results are doubtful; see the notes after them.", "values": {"electron_phonon_coupling_lambda": 0.92, "lambda_by_the_element_that_moves": {"Ta": 0.5, "Mo": 0.3, "C": 0.13}, "three_lowest_branches_share_of_lambda_percent": 43, "most_strongly_coupled_share_of_the_zone_that_gives_half_of_lambda_percent": 42, "superconducting_temperature_K": 12, "superconducting_temperature_at_other_mu_star_K": {"0.10": 14, "0.16": 9.5}, "superconducting_temperature_anisotropic_K": 13, "superconducting_temperature_by_mcmillans_formula_K": 13, "superconducting_temperature_by_allen_and_dynes_formula_K": 14, "superconducting_gap_meV": 1.9, "gap_spread_percent": 36, "london_penetration_depth_nm": 47, "coherence_length_nm": 29, "sommerfeld_coefficient_with_phonon_enhancement_mJ_per_K2_per_mol_of_formula_units": 8.6, "states_of_both_spins_at_fermi_level_per_eV_per_atom": 0.63, "plasma_energy_eV": 5.9, "root_mean_square_fermi_speed_1e6_m_per_s": 0.51, "coupling_weighted_logarithmic_mean_phonon_energy_meV": 21, "coupling_weighted_root_mean_square_phonon_energy_meV": 34, "lambda_times_mean_square_phonon_energy_meV2": 1000, "phonon_energy_below_which_half_of_lambda_lies_meV": 18, "highest_phonon_energy_meV": 86}, "structure": {"origin_choice": 2, "cell": {"a": 3.168, "c": 7.684}, "sites": [["Ta", "2c", 0.25, 0.25, 0.1437], ["Mo", "2c", 0.25, 0.25, 0.587], ["C", "2c", 0.25, 0.25, 0.8627]], "relaxed_in": "r²SCAN", "starting_structure": "a guess, made by putting other elements into another crystal's structure, and relaxing or resizing it with learned potentials"}, "ground_state": {"method": "r²SCAN", "program": "dft", "energy_above_hull_meV_per_atom": 3, "magnetic_order": "none"}, "notes_on_the_results": {"notes": ["The values aren't for the structure given, but for the one to which it relaxes again in PBEsol without spin–orbit coupling, where its volume is 1.6% smaller.", "The density of states is averaged over much less than 0.1 eV, and a mean over that range differs from it.", "The anisotropic transition temperature is from equations that let the gap vary over the Fermi surface, and follow the density of states away from the Fermi level. At a quarter of that temperature, the middle 90% of the states at the Fermi level have gaps of 1.74 to 2.51 meV, a spread of 36% of their mean.", "With an eighth of the points on the mesh for the Fermi surface, λ comes out within 1%, and the transition within 0.1 K. The full mesh's density of states is within 3% of the converged one. The phonons' own mesh wasn't refined. At q = (0, 0, 0.5), q = (0.5, 0, 0.5) and q = (0.5, 0.5, 0.5) in the reciprocal axes of the cell that is given, where a distortion would double the primitive cell, the phonons are merely interpolated, so an instability there could be missed.", "The Fermi level lies on a narrow peak, where the density of states is 28% above its mean over about 0.2 eV either way. The smeared phonons don't feel that peak, and scattering would wash it out, so λ may be too high."]}, "run_times": {"this_property": ["PBEsol single point, 2 runs (6 atoms): 4 s (100 k-points) and 12 s (1,152 k-points) on 4 vCPUs (Intel Xeon).", "PBEsol relaxation (6 atoms, 486 k-points, 6 steps): 10 s on 4 vCPUs (Intel Xeon).", "PBEsol+SOC DFPT electron–phonon coupling with its ground state, Boltzmann resistivity and Eliashberg equations (6 atoms, 432 k-points, 16-point q-mesh, 8,192-point fine k- and q-mesh): 52 min on 60 vCPUs (Intel Xeon).", "Together these used 52 vCPU-hours."]}}